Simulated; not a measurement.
{"formula": "MgZnO2", "space_group": "R-3m", "property": "point defect", "of": {"defect": "Gd on Zn's site"}, "method": {"name": "r²SCAN supercell at one k-point, searched from several starting structures in PBEsol, relaxed in VASP, given its energies by single points in our DFT code, corrected for its size, and set against HSE06's band edges, with the 4f electrons of Gd held in the core, as many as Gd³⁺ has, but only in VASP", "program": "VASP 6.6.1 for the supercells' structures, with our DFT code for their energies, our DFT code for the band edges and the permittivity, and pydefect 0.10.1 for the correction", "known_error": "This sort of defect wasn't checked systematically, but donors' levels deeper than 0.1 eV were 0.4 eV from measured ones on average, and anion vacancies' 0.6 eV; any level at which the 4f shell of Gd gains or loses an electron is missing, and so is any charge that needs one; formation energies were 0.5 eV off for Schottky and Frenkel pairs, nearly all in halides, and a like calculation of neutral oxygen vacancies was 0.8 eV off. All those tests but the oxygen vacancies' had VASP's energies for the supercells, and not our DFT code's. The cells weren't relaxed again in our DFT code, which would usually change the energies only slightly."}, "notes": ["Charges from +1 to −1 were calculated, in a supercell of 80 atoms whose images lie 9.9 Å apart. There, at one mean-value k-point, away from Γ, VASP relaxed ten defect structures with PBEsol, and then, with r²SCAN, the best at each charge that the defect held. A relaxation stops, often at its first step in the second functional, once it is predicted to gain under 4 meV more in the first or 8 meV in the second, and that gain is counted. One that runs out of steps may have up to 50 meV left. The size correction (after Kumagai and Oba) uses a static permittivity of 14.0 to 16.5 by axis.", "The remaining notes are on the crystal's structure and ground state.", "The gap in r²SCAN is typically 20 to 30% too narrow, by our tests."], "caution": "Some of these results are doubtful; see the notes after them.", "structure": {"cell": {"a": 3.001, "c": 14.626}, "sites": [["Mg", "3a", 0, 0, 0], ["Zn", "3b", 0, 0, 0.5], ["O", "6c", 0, 0, 0.2523]], "relaxed_in": "r²SCAN", "starting_structure": "a calculated one from the Alexandria database"}, "values": {"host_band_gap_eV": 4.47, "stable_charges": [1, 0], "transition_levels": [{"charges": "+1/0", "above_valence_band_eV": 4.45, "below_conduction_band_eV": 0.02, "kind": "shallow donor"}], "formation_energy_with_fermi_level_at_valence_band_top_eV": {"+1": -1.58, "0": 2.87}, "formation_energy_with_fermi_level_in_mid_gap_eV": 0.66, "growth_for_these_energies": {"favours_the_defect": "most", "chemical_potentials_from_elements_at_0_K_eV": {"Gd": -4.39, "Zn": 0.0}, "in_equilibrium_with": ["the phases into which the crystal would decompose, in its place", "elemental Zn", "solid ZnO from the Materials Project", "solid Gd₂O₃ from the Materials Project"]}}, "ground_state": {"method": "r²SCAN", "program": "our DFT code", "energy_above_hull_meV_per_atom": 50, "magnetic_order": "none"}, "notes_on_the_results": {"notes": ["Aligned by the mean electrostatic potential, HSE06's valence-band top lies 0.92 eV below r²SCAN's, and its conduction-band bottom 0.19 eV above r²SCAN's, whose gap is 3.36 eV with the supercell's settings. Unless it is said below, a deep level stays put while those edges move, so its depth changes by that edge's shift.", "The formation energies and levels are from single points in our DFT code with r²SCAN, at the same k-point, on the structures that VASP relaxed: the perfect cell's and the defect's at charges of +1 and −1. The elements' energies are our DFT code's too, as the chemical potentials are. The structures, the spins, the orbitals that decide which states count and the band masses are VASP's. So are r²SCAN's own gap and band edges above. In our DFT code, Gd's seven 4f electrons are in the valence, with their spins parallel to any others.", "The level (+1/0) is shallow: no deeper state of its electron was found by a search that began in PBEsol, and a hydrogen-like model with a calculated band mass of 0.3 free-electron masses binds it by roughly 0.017 eV.", "At a charge of +1, it has 6 O at 2.23 Å, where Zn had 6 O at 2.14 Å.", "These energies put the crystal 50 meV per atom above its competing phases of other formulas, so it is taken as level with them, which narrows the chemical potentials' range or fixes them.", "In VASP the 4f electrons of Gd are held in the core, so any band edge, level or trapping that they would bring is left out. At a charge of −1 the extra electrons spread widely from each of the search's usual starting structures that settled in PBEsol, whose conduction band lies too low. So three distorted starting structures were relaxed again at a k-point where that band lies 1.14 eV higher. The lowest structure that kept those electrons localised was relaxed in r²SCAN at the usual k-point, and kept them there too.", "With the Fermi level at the valence-band top, the formation energy is 8.99 eV at a charge of −1. By these runs that charge is never stable, and in a larger cell the defect may not keep it.", "O₂ is taken as no richer than at 1000 K and 1 bar, and all else is at 0 K. With the Fermi level less than 1.58 eV above the valence-band top its energy is below zero, so it would form until it had pushed the Fermi level back. No growth is in equilibrium with so unstable a crystal. Its own atoms' chemical potentials are on average 0.05 eV higher than those that are used, and one element's may be many times that, which would shift the formation energies, but not the levels.", "Only the nearest neighbours are listed, so longer bonds may be left out. HSE06 often makes so wide a gap too narrow, by a few tenths of an eV or, in the widest, by over 2 eV, so levels may lie further from one edge or both than is given, and one just inside the true gap may be missed. The edges' error also passes into the formation energies of charged states, and of those with a shallow or localised carrier."]}, "run_times": {"this_property": ["Our DFT code, r²SCAN single point, 4 runs: from 5 s (4 atoms, 256 k-points) to 32 s (80 atoms, 1 k-point, spin-polarised, charged cell) on 4 vCPUs, summing to 77 s.", "Our DFT code, HSE06 single point with band energies (4 atoms, 196 k-points, bands at 2 k-points): 9 s on 16 vCPUs (AMD EPYC).", "Our DFT code, r²SCAN single point with band energies (4 atoms, 500 k-points, bands at 4 k-points): 3 s on 4 vCPUs (AMD EPYC).", "Our DFT code, r²SCAN DFPT Γ-point phonons, permittivity and Born charges with their ground state (4 atoms, 256 k-points, further k-points of its own for the field's response): 10 s on 4 vCPUs (AMD EPYC).", "pydefect, finite-size charge corrections, 10 runs: 2 to 3 s each on 4 vCPUs (Intel Xeon), summing to 21 s.", "Its runs, timed or not, include those on the perfect crystal, and any on an element, but not those behind its hull of competing phases."]}}